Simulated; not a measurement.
{"formula": "Li3LuSb2", "space_group": "P-3m1", "property": "refractive index and optical absorption", "method": {"name": "r²SCAN by independent particles, moved to HSE06's gap, without excitons, local fields, phonons or spin–orbit coupling", "program": "dft", "known_error": "In our test on PbTe, whose gap spin–orbit coupling nearly closes, this method falsely made it a solar cell of 28% efficiency."}, "notes": ["If p, d or f levels of Sb form a band edge, spin–orbit coupling mixes them, which can shrink the spread between polarisations."], "caution": "Some of these results are doubtful; see the notes after them.", "structure": {"cell": {"a": 4.496, "c": 7.077}, "sites": [["Li", "1a", 0, 0, 0], ["Li", "2d", "1/3", "2/3", 0.1489], ["Lu", "1b", 0, 0, 0.5], ["Sb", "2d", "1/3", "2/3", 0.7437]], "relaxed_in": "r²SCAN", "starting_structure": "a calculated one, made by putting other elements into a structure from the Materials Project or the Crystallography Open Database and relaxing it with the learned potential PET-OMat"}, "values": {"refractive_index_at_long_wavelengths": 3.5, "electronic_permittivity": 12.2, "refractive_index_at_589_nm": 5.27, "refractive_index_at_589_nm_by_polarisation": {"across c": 5.91, "along c": 3.66}, "birefringence_at_long_wavelengths": 0.036, "birefringence_at_589_nm": 2.25, "abbe_number": null, "onset_of_direct_absorption_at_1_per_μm_eV": 1.51, "onset_above_band_gap_eV": 1.32, "onset_of_direct_absorption_at_10_per_μm_eV": 1.7, "direct_absorption_at_589_nm_per_μm": 28, "efficiency_of_an_ideal_solar_cell_0.5_μm_thick_by_direct_absorption_percent": 0.3}, "ground_state": {"method": "r²SCAN", "program": "dft", "energy_above_hull_meV_per_atom": 0, "magnetic_order": "none"}, "notes_on_the_results": {"notes": ["Spin–orbit coupling takes much of HSE06's gap, so this spectrum, which lacks it, may be far from the real one.", "Every transition is moved up by 0.26 eV, which makes the least direct gap 1.45 eV, as in HSE06. The band gap in HSE06 is 0.19 eV, and without phonons nothing is absorbed between the two.", "The transition across r²SCAN's least direct gap, at Γ, is allowed: its Kane energy 2|p|²/m is 1.54 eV, as a mean over polarisations (0.00 across c and 4.6 along c).", "Some polarisation reaches 1 per μm at 1.47 eV, and at 1.59 eV all of them do, a spread of 0.11 eV. By axis, it is first reached at 1.59 eV across c and 1.47 eV along c.", "Up to 8 eV, the mean ε₂, smoothed by 0.1 eV, has peaks of 17 at 2.3 eV, 15 at 3.3 eV and 12 at 5.1 eV.", "Light of 589 nm lies above the direct gap, so the index there is the real part of a complex one, which we haven't tested and which can change fast with the wavelength. The mean index doesn't rise from 656 nm to 486, where it is 4.34 and 3.65, so it has no Abbe number.", "Sunlight (AM1.5G) offers 69.0 mA/cm² above the band gap of 0.19 eV, of which a film 500 nm thick on a mirror, with no reflection at its front, absorbs 29.0 by direct transitions. With only the radiative loss of a perfect absorber with that gap, a film's efficiency would be 0.3%. With so indirect a gap a real film also absorbs with a phonon's help, as silicon does, and could be far more efficient.", "Spin–orbit coupling, which is left out, leaves little or no band gap, and may move the onsets too. A solar cell's efficiency could be far from this one.", "The onsets share the error of HSE06's gap. In our tests on 27 semiconductors to which it gave under 1 eV, HSE06 missed the measured gap by 0.2 eV on average.", "The remaining notes are on the crystal's structure and ground state.", "In r²SCAN, a gap as narrow as this crystal's is often half the real one, or less."]}, "run_times": {"this_property": ["HSE06 single point (6 atoms, 144 k-points): 9 s on 16 vCPUs (AMD EPYC).", "r²SCAN single point with independent-particle optics (6 atoms, 576 k-points, 62 bands, k·p interpolation between the k-points): 44 s on 4 vCPUs (Intel Xeon).", "r²SCAN single point with independent-particle optics (6 atoms, 576 k-points, 1 k-point for the optics, 15 empty bands): 20 s on 4 vCPUs (Intel Xeon).", "Together these used 6.7 vCPU-minutes."]}}